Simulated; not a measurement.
{"film": "amorphous In–Ga–Zn oxide (In:Ga:Zn = 4:2:3)", "defect": "an oxygen vacancy", "method": "Plane-wave PAW DFT in VASP 6.6.1, with the potentials In_d, Ga_d_GW, Zn, O and H, at 450 eV, in a periodic amorphous cell of about 72 metal atoms, made self-consistent at the one k-point (¼, ¼, ¼). Each run begins with a rough one in PBEsol, which in a charged cell gives a BRMIX warning, as it starts from neutral atoms. Every run is a single point at a structure that r²SCAN relaxed in our DFT code, in a cell that a learned potential had quenched. A defect's structure is a minimum from a search about one site. It needn't be the lowest there, nor its charge the stable one. The cell has one defect for about 100 O, and a uniform background cancels any charge. Its O are matched to the perfect film's by the least movement, which also names any vacant site, and a distance from the defect is from the nearest of that site and its H. r²SCAN and LAK are meta-GGAs, and HSE06 is a screened hybrid. A shift is a core electron's binding energy, as XPS sees it, less its element's mean in the perfect cell. An initial-state shift has no hole, and is that of the depth of r²SCAN's 1s level, for the metals too. A shift with the hole comes from the cost in total energy of taking an electron from one atom's O 1s, In 3d, Ga 2p or Zn 2p shell and out of the cell, while the valence electrons relax, without spin, and the atoms and the other core electrons are held. That cost less the 1s level's depth is set against its mean over eight O, or two atoms of that metal, drawn at random from the perfect cell, and the difference is added to the initial-state shift. A defect's cell is aligned with the perfect one on the levels of the half of the atoms that lie furthest from the defect. The atoms described are any hydroxyl's O, the nearest metal to any H on metal and, where electrons are trapped, the nearby metal or pair of metals whose spheres gain most s electrons in r²SCAN. Beside an H, those must also match the metals that hold the electrons in our DFT code. If that leaves no O or no metal, the most changed one is added, which is that within 4 Å whose 1s level the defect moves most, up or down. In, Ga and Zn count as bonded to O within 2.65, 2.35 and 2.5 Å, and to H within 2.45, 2.2 and 2.25, and H to O within 1.3.", "film's_making": "The film is modelled by 6 cubic, periodic and stoichiometric cells of 168 atoms, with no surface and no hydrogen of their own. A learned potential cooled each from a melt, at 10 K/ps from 1,900 to 700 K, at no pressure. 2 more of this film's cells were dropped for beginning to crystallise. r²SCAN relaxed the cells to zero pressure, though a cube keeps a shear stress of about 1 GPa, and aged them: it put a vacancy (neutral, and +2) or a proton at each O, or a hydride beside each metal atom, relaxed, undid that and relaxed again, and kept any form that was over 0.04 eV lower with no O–O or metal–metal bond. A wider search can still find lower ones. A sputtered or ALD film isn't made so, and its structure may differ.", "known_errors": "An initial-state shift can have the wrong sign beside a defect: in our first 450 or so defects, r²SCAN's hole added 0.4 to 1.0 eV at a hydroxyl, and took 0.3 to 1.0 eV from a metal with trapped electrons, 0.2 ± 0.1 from a hydride's metal and 0.1 ± 0.2 from an O beside a vacancy. Beside a charged defect that was alone, with no free carriers, the shifts would be roughly 0.2 eV higher for each positive charge and lower for each negative one, which can be 100% of them, and that isn't added. The few drawn atoms leave the zero of the shifts with a hole unsure by about 0.04 eV, or 8% of a shift of 0.5 eV. In five defects' cells, a cutoff of 600 eV or four k-points moved r²SCAN's shifts by at most 0.01 eV, or 2% of their mean size. Between gases, such shifts were within about 5% of those of PySCF with all electrons, though each metal had only two or three gases. No larger cell was tried, and no second code has repeated a film.", "lab_check": "Against hydroxyls' measured O 1s shifts in eight crystalline hydroxides and oxyhydroxides, r²SCAN's were 14% (0.16 eV) off on average, mostly too small, which passes our bar of 25%. LAK's and HSE06's were 12% off. In amorphous InGaZnO₄, ZnGa₂O₄ and ZnAl₂O₄, seven separations of O 1s from a metal's line, less the same in that metal's own oxide, were 92% (0.23 eV) off in r²SCAN, which misses that bar, though the sources themselves scatter by 0.1 to 0.3 eV. The shifts of metal–metal bonds in GaSe and InSe had the right sign and were 33% too small, but are too few for a test. No shift at a vacancy or a hydride was checked.", "series": "XPS shifts: oxygen vacancies in amorphous In–Ga–Zn oxide (In:Ga:Zn = 4:2:3)", "cell": {"name": "cell 6, site 136", "atoms_with_no_defect": "In32 Ga16 Zn24 O96", "side_Å": 13.03, "film's_density_g/cm³": 6.04}, "charge": "0", "metals_about_the_vacant_site_in_the_perfect_film": "InGaZn", "atoms_within_4_Å_of_the_defect_or_described_below,_by_their_numbers_in_this_cell,_xyz_in_Å": "the vacant site: 0.00 0.00 0.00; Ga 44: -1.43 0.35 0.28; In 0: 1.08 0.37 1.25; Zn 71: 0.54 -1.39 -1.75; O 115: -2.37 -0.91 -0.70; O 106: 1.18 1.48 -1.88; O 142: -1.93 2.00 -0.50; O 113: -0.16 -2.76 -0.63; O 109: 2.09 -1.62 1.41; O 140: 2.82 1.25 0.51; O 91: -2.62 0.64 1.73; In 31: -0.18 2.99 -1.17; O 79: 2.46 -1.27 -1.80; Zn 60: 0.85 -3.08 1.16; O 162: -0.03 2.16 2.63; In 19: -2.19 -2.80 0.18; O 94: -0.18 -0.96 -3.47; O 138: 1.91 0.38 3.22; In 28: 3.23 1.19 -1.59", "atoms": [{"line": "O 1s of atom 79", "is": "the most changed O within 4 Å", "neighbours_(and_how_many_O_each_metal_has)": "Zn at 1.92 Å (3 O), Ga at 2.10 Å (5 O), In at 2.10 Å (5 O), In at 2.58 Å (6 O)", "from_the_defect_Å": 3.3, "in_the_perfect_film": "Zn at 1.95 Å (4 O), Ga at 1.97 Å (5 O), In at 2.07 Å (5 O)", "moved_from_there_Å": 0.24, "initial-state_shift_in_r²SCAN_eV": 0.18, "of_which_the_change_from_the_perfect_film_eV": 0.39, "shift_with_the_hole_eV": {"r²SCAN": -0.08, "LAK": -0.08, "HSE06": -0.11}}, {"line": "In 3d of atom 0", "is": "a metal with a share of the trapped electrons", "neighbours": "O at 2.08, 2.13, 2.23 and 2.52 Å; nearest metal Ga at 2.69 Å", "from_the_defect_Å": 1.69, "in_the_perfect_film": "O at 2.04, 2.06, 2.15, 2.17 and 2.17 Å; nearest metal Ga at 2.87 Å", "moved_from_there_Å": 0.38, "s_electrons_gained_in_r²SCAN": 0.11, "initial-state_shift_in_r²SCAN_eV": 0.4, "of_which_the_change_from_the_perfect_film_eV": 0.6, "shift_with_the_hole_eV": {"r²SCAN": -0.02, "LAK": -0.04, "HSE06": -0.06}}, {"line": "Ga 2p of atom 44", "is": "a metal with a share of the trapped electrons", "neighbours": "O at 1.86, 1.89 and 1.90 Å; nearest metal In at 2.69 Å", "from_the_defect_Å": 1.5, "in_the_perfect_film": "O at 1.80, 1.82, 1.86 and 1.86 Å; nearest metal Zn at 2.78 Å", "moved_from_there_Å": 0.39, "s_electrons_gained_in_r²SCAN": 0.07, "initial-state_shift_in_r²SCAN_eV": 0.45, "of_which_the_change_from_the_perfect_film_eV": 0.38, "shift_with_the_hole_eV": {"r²SCAN": -0.05, "LAK": -0.07, "HSE06": -0.07}}], "other_atoms_within_4_Å": {"columns": "the atom (and its neighbours), its distance from the defect in Å, its initial-state shift in r²SCAN, and the change in that from the perfect film, in eV", "rows": ["Zn 71 (3 O, was 4 O) 2.30 0.59 0.98", "O 115 (In2Ga) 2.63 0.16 0.04", "O 106 (In3) 2.66 0.19 0.24", "O 142 (In2GaZn) 2.82 0.32 -0.19", "O 113 (InZn3) 2.83 0.16 0.31", "O 109 (In3Zn) 3.00 0.23 -0.10", "O 140 (In2Zn) 3.13 -0.31 0.04", "O 91 (InGaZn2) 3.20 0.32 -0.15", "In 31 (5 O) 3.21 0.14 -0.11", "Zn 60 (4 O) 3.40 0.13 -0.04", "O 162 (In2Ga2, was In2Ga) 3.41 -0.03 -0.08", "In 19 (5 O) 3.55 -0.07 0.11", "O 94 (In2Zn2) 3.60 0.27 0.21", "O 138 (In2Ga) 3.76 -0.16 0.03", "In 28 (6 O, was 5 O) 3.79 0.37 0.19"]}, "initial-state_shifts_in_r²SCAN_of_the_cell's_95_O": {"mean_change_from_the_perfect_film_of_the_11_within_4_Å_eV": 0.07, "greatest_eV": {"here": 0.63, "at_the_same_sites_in_the_perfect_film": 0.78}, "number_over_+0.8_eV": {"here": 0, "at_the_same_sites_in_the_perfect_film": 0}}, "mean_seconds_for_one_hole_on_16_vCPUs,_with_the_last_two_starting_from_r²SCAN's_orbitals": {"the start in PBEsol": 310, "r²SCAN": 469, "LAK": 659, "HSE06": 3061}, "run_times": ["r²SCAN ground state, with core levels and field gradients, in VASP, 2 runs (167 to 168 atoms): 496 to 620 s each on 16 vCPUs (AMD EPYC).", "single points with a core hole in r²SCAN, then LAK, then HSE06, in VASP, 3 runs (167 atoms): 3,913 to 4,958 s each on 16 vCPUs (AMD EPYC).", "LAK ground state, with core levels and field gradients, in VASP (167 atoms): 686 s on 16 vCPUs (Intel Xeon).", "HSE06 ground state, with core levels and field gradients, in VASP (167 atoms): 2,875 s on 16 vCPUs (Intel Xeon)."]}